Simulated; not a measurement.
{"series": "A molecule breaks one of a surface atom's bonds (the proton's relay: NH₃; the surface: Si(100)-(2×1), with one H on each dimer atom; the site: 1; the bond: to H; the atom's end groups: H; the atom's bonds to the solid: 3)", "what_changes": "the etchant", "about": "These values are gathered from the members' own records, and the series may have further members that aren't given here. A pair of members is compared in the methods that have both. The methods disagree on it if two put it in opposite orders, each by more than any stated margin, and it's otherwise too close to tell if one is within that margin. Signs are counted likewise. A percentage is null where the mean size is within the margin. Agreement between methods doesn't show that they're right.", "quantities": [{"quantity": "the adsorption energy, in eV", "methods_and_checks": ["Plane-wave PAW DFT on slabs in the DFT code, with no zero-point terms. A learned potential proposed the structures, r²SCAN+rVV10 converged them, and any other method is a single point on those. Where 17 saddles from the same search were set against experiments, mostly for small molecules on silicon and metals, r²SCAN+rVV10's energy from the gas was off by 0.38 eV on average (70% of their mean size), and too low in 16. Against seven measured activation energies of eliminations from silanes, halodisilanes and germanes in the gas, r²SCAN+rVV10 with zero-point terms was off by 0.18 eV on average (8%), and missed our mark on the changes between like reactions (0.28 eV off, or about 100% of their mean size). On those molecules ωB97M-V (7%) and CCSD(T) (5%) met our marks. The highest step of one atom's removal didn't predict the measured activation energies of eight whole etches of Si and SiO₂, and missed our mark. Three of those, all by halogens or their atoms, had a stage for which no path to a stable product was found, and the other five were off by 0.8 eV on average (about 80%). RPBE has no dispersion term, so can put a state that dispersion binds, as it does a large adsorbed molecule, far too high. The methods' agreement is therefore also counted without it. A value “on a cluster” is a hybrid's on the slab, corrected to the named method on a cluster that is cut from it, and so isn't independent of that hybrid's."], "members": [{"member": "HF", "note": "Its own record lists a doubt. Its path starts with one bond already parted, for which no saddle was located.", "CCSD(T) on a cluster": -0.82, "HSE06-D3(BJ)": -0.87, "rev-vdW-DF2": -0.86, "RPBE": -0.26, "ωB97M-V": -0.88}, {"member": "H₂O", "note": "Its own record lists a doubt.", "CCSD(T) on a cluster": -0.67, "HSE06-D3(BJ)": -0.66, "rev-vdW-DF2": -0.62, "RPBE": 0.03, "ωB97M-V": -0.7}]}, {"quantity": "the reaction energy, in eV", "methods_and_checks": ["Plane-wave PAW DFT on slabs in the DFT code, with no zero-point terms. A learned potential proposed the structures, r²SCAN+rVV10 converged them, and any other method is a single point on those. Where 17 saddles from the same search were set against experiments, mostly for small molecules on silicon and metals, r²SCAN+rVV10's energy from the gas was off by 0.38 eV on average (70% of their mean size), and too low in 16. Against seven measured activation energies of eliminations from silanes, halodisilanes and germanes in the gas, r²SCAN+rVV10 with zero-point terms was off by 0.18 eV on average (8%), and missed our mark on the changes between like reactions (0.28 eV off, or about 100% of their mean size). On those molecules ωB97M-V (7%) and CCSD(T) (5%) met our marks. The highest step of one atom's removal didn't predict the measured activation energies of eight whole etches of Si and SiO₂, and missed our mark. Three of those, all by halogens or their atoms, had a stage for which no path to a stable product was found, and the other five were off by 0.8 eV on average (about 80%). RPBE has no dispersion term, so can put a state that dispersion binds, as it does a large adsorbed molecule, far too high. The methods' agreement is therefore also counted without it. A value “on a cluster” is a hybrid's on the slab, corrected to the named method on a cluster that is cut from it, and so isn't independent of that hybrid's."], "members": [{"member": "HF", "note": "Its own record lists a doubt.", "r²SCAN+rVV10": -1.02, "CCSD(T) on a cluster": -0.91, "HSE06-D3(BJ)": -0.85, "rev-vdW-DF2": -0.98, "RPBE": -0.85}, {"member": "H₂O", "note": "Its own record lists a doubt.", "r²SCAN+rVV10": -0.59, "CCSD(T) on a cluster": -0.52, "HSE06-D3(BJ)": -0.46, "rev-vdW-DF2": -0.58, "RPBE": -0.39, "ωB97M-V": -0.53}]}]}